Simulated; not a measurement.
{"step": "SiClI* → SiI* + Cl*", "face": "CoSi₂(110)", "about": "Part of a network of reactions for the thermal atomic layer deposition of CoSi2 on itself. The slab was cut from the crystal at rev-vdW-DF2's lattice (a = 5.349 Å), and is 7.6 Å thick, with its lowest 60% of atoms held and Co and Si outermost. In rev-vdW-DF2 its surface energy is 16% above that of the lowest face that was tried, (111), at chemical potentials midway between those of the film's equilibria with its two neighbouring solids. In rev-vdW-DF2's tests of this slab with Cl, CO and an adatom, a finer k-mesh than the energies' moved an energy of adsorption by up to 0.03 eV (1.8%), a wider cell (where the site was the same) by 0.02 eV (1.3%), and more held layers by 0.03 eV (1.8%), where the percentages are of those energies' mean size.", "method": "Plane-wave PAW DFT in our DFT code. rev-vdW-DF2 made the structures and vibrations, from starts that learned potentials proposed, and r²SCAN+rVV10, optB88-vdW and RPBE are single points on those structures. optB88-vdW is close kin to rev-vdW-DF2, so their agreement shows little, and RPBE has no dispersion, so it binds large fragments too weakly. A star marks what is adsorbed. Each fragment is alone in its cell on a clean face, where a film that grows is crowded and rough. Energies are electronic, with no zero-point energy unless they say so. The slab is Co30Si60, with its lowest 54 atoms held, in a cell of 1.21 nm² by 25 Å, with a dipole correction. Its k-mesh is 2×2 shifted for structures and 3×3 shifted for energies, which are extrapolated from a Gaussian smearing of 0.2 eV. Each energy had a search for lower electronic states. rev-vdW-DF2's also tested for a magnet, and the other methods have spin only where it found one. Wavenumbers are with the slab held still, so by the reduced mass the stretch of a bond to one of its atoms is too low, by up to about half where that atom is much the lighter. Reactants and products are each at their lowest found, and apart, from runs that aren't among those timed here. Atoms count as bonded within 1.22 times the sum of their covalent radii plus 0.1 Å, and hollows of different stacking aren't told apart.", "search": "The learned potential PET-MAD began 18 scans and 40 guesses with the bonds half made, and refined the lowest, which it also tried at 24 other places. Another learned potential climbed from 32 copies of the lowest tops. DFT tried 4 of the lowest paths, and a lower one may exist. Moves between sites and conformers are taken to be faster than the step. One calculator jumped between all these structures, which is the likely cause of any warning on its trajectory's energy.", "known_errors": ["Against 15 barriers of small molecules on Ru, Rh, Ir and NiAl, derived from measurements (three are those of functionals that match molecular beams, one of them RPBE), the mean absolute error was 0.41 eV (46% of the mean size) in rev-vdW-DF2, 0.50 (55%) in r²SCAN+rVV10, 0.35 (39%) in optB88-vdW and 0.16 (18%) in RPBE. On average rev-vdW-DF2 put the 7 from the gas 0.56 eV (77%) too low, the 5 splittings on the surface 0.29 eV (31%) too low and the 3 recombinations 0.28 eV (22%) too high. In rev-vdW-DF2, 29 differences between them of over 0.2 eV (0.87 on average) were 58% off, and 86% had the right sign. So rev-vdW-DF2 missed our pass mark (0.2 eV and 25%, with differences under 50% off and 85% right in sign). RPBE met it. Trends between faces are barely tested. No measured case had a halogen, a precursor or a large ligand, or was on Mo or a silicide.", "A random 162 steps were searched again on PET-MAD alone, about three times as hard and from another seed. In rev-vdW-DF2 its top was over 0.1 eV lower (about 14% of a typical barrier) in 24, and that much higher in 11. Only 10 of the lower ones were converged saddles that lead to the products, and those were at most 0.5 eV lower.", "As a test of the program alone, VASP made r²SCAN+rVV10 single points on the same structures for 1099 steps of smaller fragments without spin. Its barriers differed from our DFT code's by a mean 0.004 eV (0.6% of their mean size), and by at most 0.03."], "outcome": "The top is a saddle that was converged on DFT's forces, with a negative curvature along its mode. DFT relaxations from its two sides gave the structures before and after it. Those could stop at 0.05 eV/Å, so either may be a shelf and no true minimum.", "top_above_the_reactants_eV": {"rev-vdW-DF2": 0.4, "r²SCAN+rVV10": 0.58, "optB88-vdW": 0.44, "RPBE": 0.49, "range": "0.18 eV, 38% of their mean size (0.18 eV without RPBE)"}, "reaction_energy_eV": {"rev-vdW-DF2": -0.28, "r²SCAN+rVV10": -0.49, "optB88-vdW": -0.17, "RPBE": -0.35, "range": "0.32 eV, 99% of their mean size (0.32 eV without RPBE)", "signs": "agree"}, "rates": {"about": "By transition-state theory, at kT/h over the highest in free energy of the top and the two sides, with no tunnelling, diffusion or count of equivalent paths. Where two fragments meet, a constant is per site, and is to be multiplied by both coverages. The adsorbate's atoms vibrate harmonically on a rigid slab, with imaginary modes and those under 50 cm⁻¹ raised to that, which understates the entropy of what is loosely bound.", "°C": [200, 300, 400], "forward": {"rev-vdW-DF2_zero_point_change_to_the_top_eV": -0.02, "rev-vdW-DF2_prefactor_over_the_top_at_300_°C_per_s": "2.9e+12", "log10_rate_constant_per_s": {"rev-vdW-DF2": [8.5, 9.2, 9.7], "r²SCAN+rVV10": [6.5, 7.6, 8.3], "optB88-vdW": [8.0, 8.8, 9.4], "RPBE": [7.5, 8.4, 9.0], "range": [2.0, 1.6, 1.4], "range_without_RPBE": [2.0, 1.6, 1.4]}}, "backward": {"rev-vdW-DF2_zero_point_change_to_the_top_eV": -0.02, "rev-vdW-DF2_prefactor_over_the_top_at_300_°C_per_s": "5.5e+12", "log10_rate_constant_per_s": {"rev-vdW-DF2": [5.7, 6.9, 7.8], "r²SCAN+rVV10": [1.5, 3.5, 4.9], "optB88-vdW": [6.5, 7.6, 8.4], "RPBE": [3.9, 5.5, 6.6], "range": [5.0, 4.1, 3.5], "range_without_RPBE": [5.0, 4.1, 3.5]}}}, "in_rev-vdW-DF2": {"apart": {"SiClI*": "Si to 1 Co and 1 Si; I to 1 Co", "Cl*": "Cl to 1 Co and 1 Si", "SiI*": "Si to 2 Co and 4 Si"}, "along_the_path": {"before": {"eV_against_the_top_on_the_structures_mesh": -0.35, "parting_Cl1–Si2_Å": 2.08, "bonded": "Si to 1 Co and 2 Si; I to 1 Co"}, "top": {"eV_against_the_top_on_the_structures_mesh": 0.0, "parting_Cl1–Si2_Å": 2.69, "bonded": "Cl to 1 Co; Si to 1 Co and 2 Si; I to 1 Co"}, "after": {"eV_against_the_top_on_the_structures_mesh": -0.02, "parting_Cl1–Si2_Å": 3.15, "bonded": "Cl to 1 Co; Si to 1 Co and 2 Si; I to 1 Co"}}, "at_the_top": {"bonds_to_the_slab_Å": {"Cl1–Co(s)": [2.3], "Si2–Si(s)": [2.51, 2.52], "Si2–Co(s)": [2.62], "I3–Co(s)": [2.72]}, "own_bonds_Å": {"Cl1–Si2": 2.69, "Si2–I3": 2.6}, "bader_charge_e": -0.4, "bader_charges_e": {"Cl1": -0.53, "Si2": 0.42, "I3": -0.3}, "work_function_eV": {"clean": 5.09, "with_it": 5.22}, "d_band_centre_of_the_bonded_atoms_when_clean_eV": -1.17, "largest_move_of_a_slab_atom_Å": 0.17, "wavenumbers_cm-1": "29i 43 70 72 75 157 223 226 258", "structure_Å": "Cl1 0.00 0.00 2.39; Si2 2.37 0.82 1.41; I3 4.42 1.52 2.85; Co(s) -0.54 -0.20 0.17; Co(s) 4.53 1.57 0.13; Si(s) 3.80 -0.71 0.01; Si(s) 2.54 2.90 0.02"}}, "run_times": ["a search for a fragment's poses with the learned potential PET-MAD (93 atoms): 725 s on 16 vCPUs (AMD EPYC).", "a search for a step's saddles with the learned potential PET-MAD (93 atoms): 2,300 s on 16 vCPUs (Intel Xeon).", "rev-vdW-DF2 search for a saddle and its ends in our DFT code, with the learned potential PET-MAD choosing the steps, 2 runs (93 atoms): 888 to 1,050 s each on 16 vCPUs (AMD EPYC, Intel Xeon).", "rev-vdW-DF2 relaxation of a slab in our DFT code (90 atoms): 25 s on 16 vCPUs (AMD EPYC).", "rev-vdW-DF2 single point on a slab in our DFT code, with a search for lower electronic states, 3 runs (90 to 93 atoms): 59 to 773 s each on 16 vCPUs (AMD EPYC, Intel Xeon).", "r²SCAN+rVV10 single point on a slab in our DFT code, with a search for lower electronic states, 2 runs (90 to 93 atoms): 132 to 337 s each on 16 vCPUs (AMD EPYC, Intel Xeon).", "optB88-vdW single point on a slab in our DFT code, with a search for lower electronic states, 2 runs (90 to 93 atoms): 40 to 154 s each on 16 vCPUs (AMD EPYC, Intel Xeon).", "RPBE single point on a slab in our DFT code, with a search for lower electronic states, 2 runs (90 to 93 atoms): 38 to 45 s each on 16 vCPUs (AMD EPYC).", "searches for saddles and their ends with a learned potential, and not DFT (93 atoms): 37 s on one shared H100.", "rev-vdW-DF2 force constants of an adsorbate by finite differences in our DFT code (93 atoms): 443 s on 16 vCPUs (Intel Xeon)."]}